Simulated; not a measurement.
{"formula": "Tl2FeCl4", "space_group": "P2_1", "property": "magnetic ground state among collinear orders", "method": {"name": "r²SCAN+U+rVV10 (U = 2.5 eV on Fe)", "program": "dft", "known_error": "On oxides and halides with a U in our tests, it told rightly whether a magnet has a net moment or is an antiferromagnet in 158 of 184, missed measured ordered moments by 0.3 μB on average, and gave an order to 10 of 11 that really have none. Its competing phases and elements may have used any of our builds. Put on one zero, their energies agreed within 0.13 meV per atom in nine of ten, but about one magnetic run in fifty ended in another state."}, "notes": ["The moments are spins alone, and a site's is that within a sphere whose radius is about 0.4 of its atom's shortest bond.", "A label such as Cl4 counts that element's sites, in the structure's order.", "The values with spin–orbit coupling rest on a further run, with no atom moved and the spins started along c. All the others leave it out.", "In our tests on five chlorides and bromides, the gap in r²SCAN with a U was up to 1.5 eV too narrow.", "With spin–orbit coupling a gap in r²SCAN+U+rVV10 is usually too narrow, so it needn't be nearer the real one than the gap without.", "With a U, an order of the d orbitals can distort a crystal far more than it really does."], "caution": "Some of these results are doubtful; see the notes after them.", "values": {"magnetic_order": "antiferromagnetic", "kind_of_order_is_decided_in_this_method": true, "net_moment_μB_per_formula_unit": 0.0, "site_moments_μB": {"Fe": [3.46, -3.46], "Cl4": [0.04, -0.04], "Cl3": [0.04, -0.04], "Cl2": [0.04, -0.04], "Cl1": [0.04, -0.04]}, "with_spin_orbit": {"sizes_of_spin_moments_μB": {"Fe": 3.46}}, "without_it_on_the_same_k_points": {"sizes_of_spin_moments_μB": {"Fe": 3.46}}, "list_of_orders": [{"order": "spins opposed in half of the Fe–Fe pairs at 5.67 Å, half at 6.01 Å, half at 6.62 Å and all at 6.64 Å", "energy_meV_per_magnetic_atom": -0.7}, {"order": "spins opposed in half of the Fe–Fe pairs at 5.67 Å, half at 6.01 Å, half at 6.62 Å and none at 6.64 Å", "energy_meV_per_magnetic_atom": -0.7}, {"order": "the ground state's order (spins opposed in all of the Fe–Fe pairs at 5.67 Å, all at 6.01 Å, all at 6.62 Å and none at 6.64 Å)", "energy_meV_per_magnetic_atom": -0.6}, {"order": "spins opposed in all of the Fe–Fe pairs at 5.67 Å, none at 6.01 Å, all at 6.62 Å and none at 6.64 Å", "energy_meV_per_magnetic_atom": -0.5}, {"order": "parallel spins", "energy_meV_per_magnetic_atom": 0}]}, "structure": {"cell": {"a": 6.639, "b": 6.972, "c": 9.159, "beta": 110.85}, "sites": [["Tl", "2a", 0.1829, 0, 0.0286], ["Tl", "2a", 0.3033, 0.9979, 0.5846], ["Fe", "2a", 0.2086, 0.4884, 0.7811], ["Cl", "2a", 0.0182, 0.2512, 0.2873], ["Cl", "2a", 0.0344, 0.7369, 0.2882], ["Cl", "2a", 0.3768, 0.4577, 0.0496], ["Cl", "2a", 0.4368, 0.5056, 0.6449]], "relaxed_in": "r²SCAN+U+rVV10 (U = 2.5 eV on Fe)", "starting_structure": "a calculated one from the Alexandria database"}, "ground_state": {"method": "r²SCAN+U+rVV10", "program": "dft", "energy_above_hull_meV_per_atom": 51}, "notes_on_the_results": {"notes": ["By their coarse meshes of k-points, the list's energies can be several meV off.", "The lowest orders that were compared lie within 1 meV per magnetic atom of each other, so in this method the crystal would order only below about 10 K, if at all, unless other pairs of spins couple more strongly.", "The crystal's relaxation began in space group P2_1/m with 14 atoms in the primitive cell, and didn't keep that symmetry.", "Spins are opposed in all of the Fe–Fe pairs at 5.67 Å and in all at 6.01 Å. The spins form alternating (001) layers, 3.8 to 4.8 Å apart.", "This is the lowest state found from 16 collinear starts. The list's distances and energies, per Fe, are from rougher runs with fewer k-points, on the structure relaxed from parallel spins. With the full k-points, and relaxed only where that promised a gain, this state lies 0.6 meV per Fe below parallel spins. Relaxing this order promised next to no gain, so its structure is the one to which the parallel start relaxed. The order that is lowest in the list has no final run to set against this one, so the pattern of the opposed spins is in doubt. The list leaves out further states, from −0.5 up.", "The electrons with a U may settle in several states, and this is the lowest that a search found in this cell. The orbitals with a U have less symmetry than the starting structure, and the atoms were free to follow."]}}